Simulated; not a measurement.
{"formula": "Cu2WS4", "space_group": "I-42m", "property": "spin–orbit splittings at the band edges", "method": {"name": "r²SCAN with spin–orbit coupling", "program": "dft", "known_error": "In our tests on 11 semiconductors with no atom heavier than tellurium, r²SCAN's split-off energies were typically 5% under the measured ones (in Carrier and Wei, arXiv:cond-mat/0403409), while its gaps are usually too narrow, and its spin splittings have had only one test against measurement (Sakano et al., arXiv:1205.3005)."}, "notes": ["The bands, and so the gap, were made self-consistent with spin–orbit coupling, with no atom moved.", "Coordinates of k are in the reciprocal axes of the conventional cell.", "The remaining notes are on the crystal's structure and ground state.", "r²SCAN+rVV10 puts Cu's and Ag's filled d levels too high, so such a compound's gap is typically 0.6 to 1.1 eV too narrow, and can close."], "values": {"r²SCAN_gap_without_the_coupling_eV": 1.63, "r²SCAN_gap_with_the_coupling_eV": 1.6, "valence_top_at": "zone-boundary point k = (0.5, 0.5, 0)", "conduction_bottom_at": "near k = (0.04, 0, 1)", "valence_spin_splitting_meV": 0, "valence_spin_splitting_coefficient_α_eV_Å": 0.06, "conduction_spin_splitting_meV": 35, "conduction_spin_splitting_coefficient_α_eV_Å": 0.36}, "measured": ["Measured: band gap 2.1 eV (powder, diffuse reflectance).", "Measured: optical gap 2.1 eV (roughly, at an unstated temperature, by diffuse reflectance, on a powder)."], "structure": {"cell": {"a": 5.393, "c": 10.12}, "sites": [["Cu", "4c", 0, 0.5, 0], ["W", "2a", 0, 0, 0], ["S", "8i", 0.239, 0.239, 0.1274]], "relaxed_in": "r²SCAN+rVV10", "starting_structure": "a measured one from the Crystallography Open Database"}, "ground_state": {"method": "r²SCAN+rVV10", "program": "dft", "energy_above_hull_meV_per_atom": 39, "magnetic_order": "none"}, "notes_on_the_results": {"notes": ["Without the coupling, neither edge is a threefold level that lies clear of the other bands, so no split-off energy is given.", "Spins at the valence edge: the band's two branches lie within 1 meV of each other. Near the zone-boundary point k = (0.5, 0.5, 0) they part by 2αk, with a linear coefficient α of 0.06 eV Å along [1 1 0] and next to nothing across it. The spins keep mostly to one axis, along [1 −1 0]. Their component along it makes up 99% of their squared length, with each direction of k weighted by its splitting squared. The points that are equivalent to it, or nearly, have other axes, and over them all the share is 50%.", "Spins at the conduction edge: the band's two branches lie 35 meV apart. The edge lies 0.049 Å⁻¹ from the zone-boundary point k = (0, 0, 1), where time reversal makes them meet, and 8.1 meV lower than the band there. Near that point they part by 2αk, with a linear coefficient α of 0.36 eV Å across [0 0 1] and next to nothing along it. The spins turn the opposite way to k as k goes round the point, in Dresselhaus's pattern. Their component along any one axis makes up at most 50% of their squared length, with each direction of k weighted by its splitting squared."]}, "run_times": {"this_property": ["r²SCAN single point, 2 runs (7 atoms): 6 s (75 k-points) and 8 s (245 k-points) on 4 vCPUs (Intel Xeon).", "r²SCAN single point with band energies, 3 runs (7 atoms, 75 k-points): from 6 s (bands at 12 k-points) to 11 s (bands at 63 k-points) on 4 vCPUs, summing to 25 s.", "r²SCAN+SOC single point with band energies (7 atoms, 75 k-points, with a search for the band edges): 26 s on 16 vCPUs (AMD EPYC).", "Together these used 9.5 vCPU-minutes."]}}